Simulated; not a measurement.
{"formula": "La2CuO4", "space_group": "I4/mmm", "property": "effective masses", "method": {"name": "r²SCAN without spin–orbit coupling or phonons, as the bare bands' conductivity masses, averaged over each edge's carriers at 300 K", "program": "The DFT code and BoltzTraP2 26.3.1", "known_error": "We have no test on magnets, whose masses depend strongly on the functional."}, "notes": ["A carrier's mass is the harmonic mean over directions.", "The distance to the next band is the least at one k-point, among the states within 0.1 eV of the edge.", "The moments are held in their order, which a real crystal may have lost at 300 K. Another order, even of nearly the same energy, can halve or double a heavy mass.", "Values are capped at 50 mₑ. A heavier mass is only rough, and the interpolation's noise can make it far too light.", "The remaining notes are on the crystal's structure and ground state.", "r²SCAN can choose the wrong magnetic order, or give one to a crystal that really has none."], "caution": "Some of these results are doubtful; see the notes after them.", "values": {"electron_mass_mₑ": 0.79, "electron_masses_by_direction_mₑ": {"in the ab plane": 0.52, "along c": "over 50"}, "electron_density_of_states_mass_mₑ": 2.3, "effective_density_of_conduction_states_at_300_K_per_cm3": 8.9e+19, "distance_to_the_next_conduction_band_of_its_spin_eV": 4.12, "hole_mass_mₑ": 0.53, "hole_masses_by_direction_mₑ": {"in the ab plane": 0.35, "along c": "over 50"}, "hole_density_of_states_mass_mₑ": 2.7, "effective_density_of_valence_states_at_300_K_per_cm3": 1.1e+20, "distance_to_the_next_valence_band_of_its_spin_eV": 0.25}, "structure": {"cell": {"a": 3.991, "c": 12.625}, "sites": [["La", "4e", 0, 0, 0.3515], ["Cu", "2a", 0, 0, 0], ["O", "4c", 0, 0.5, 0], ["O", "4d", 0, 0.5, 0.25]], "relaxed_in": "r²SCAN", "starting_structure": "a calculated one from the Materials Project"}, "ground_state": {"method": "r²SCAN", "program": "dft", "energy_above_hull_meV_per_atom": 0, "magnetic_order": "antiferromagnetic"}, "notes_on_the_results": {"notes": ["Electrons: 0.52 mₑ in the ab plane and 520 along c, with a harmonic mean of 0.79. Their density-of-states mass, with all bands and valleys, is 2.32 mₑ. At the edge's own wavevector, the next band of its spin lies 4.35 eV higher. Among the states within 0.1 eV of the edge, that vertical distance falls to about 4.12 eV.", "Holes: 0.35 mₑ in the ab plane and 1300 along c, with a harmonic mean of 0.53. Their density-of-states mass, with all bands and valleys, is 2.71 mₑ. At the edge's own wavevector, the next band of its spin lies 0.35 eV lower. Among the states within 0.1 eV of the edge, that vertical distance falls to about 0.25 eV.", "The gap of these bands, 0.22 eV, is well under HSE06's, 2.23, but HSE06 can overstate the gaps of such compounds, so either may be the nearer.", "The magnetic cell is twice as large as the crystal's primitive cell. That folds the bands, so the next band can be the same one, brought from another wavevector.", "The remaining notes are on the crystal's structure and ground state.", "Without a U, the gap in r²SCAN of a compound with moments on an open d shell can be several times too narrow."]}, "run_times": {"this_property": ["r²SCAN single point with band energies, 7 runs (14 atoms, 200 k-points, spin-polarised): from 15 s (bands at 2 k-points) to 57 s (bands at 266 k-points) on 16 vCPUs, summing to 4.9 min.", "BoltzTraP2, band interpolation and Boltzmann transport (14 atoms, 8 bands, 784 irreducible k-points): 36 s on 4 vCPUs (AMD EPYC).", "Together these used 81 vCPU-minutes."]}}